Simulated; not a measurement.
{"formula": "Y2Pd3GaGe4", "space_group": "P-4m2", "property": "optical response and colour of a metal", "method": {"name": "r²SCAN", "program": "dft", "known_error": "In our tests on 21 metals, its reflectance near 633 nm missed the measured one by 4 percentage points in the median, but by 19 to 28 in copper, TiN and AuAl₂, and in an earlier test by 38 in VN."}, "notes": ["The spectrum is that of independent particles, without local fields or spin–orbit coupling. The free electrons' damping isn't calculated, but taken as 0.1 eV. The transitions between bands are smeared by 0.1 eV, and their lifetimes, which would smooth peaks and dips, are left out.", "A reflectance is a flat surface's at normal incidence, and the colour is that of its mirror reflection in daylight. They and ε are means over polarisations. The film is free-standing and has that mean ε, and the sunlight is AM1.5G. The sphere is far smaller than the wavelength, and a value for a range is a mean over photon energy.", "The lowest plasmon is taken as the first energy at which ε₁ rises through zero with an ε₂ under 2, or under 5 if that zero is sharp. The strongest peak of energy loss can lie far higher. Over 8 eV ε₁ often grazes zero, so the plasmon can be many eV wide, and another zero could have counted. Its energy hasn't been tested against measurement."], "structure": {"cell": {"a": 4.046, "c": 11.169}, "sites": [["Y", "2g", 0, 0.5, 0.2459], ["Pd", "1a", 0, 0, 0], ["Pd", "2g", 0, 0.5, 0.6404], ["Ga", "1b", 0.5, 0.5, 0], ["Ge", "1c", 0.5, 0.5, 0.5], ["Ge", "1d", 0, 0, 0.5], ["Ge", "2g", 0, 0.5, 0.8573]], "relaxed_in": "r²SCAN", "starting_structure": "a calculated one from the Alexandria database"}, "values": {"unscreened_plasma_energy_of_free_electrons_eV": 4.08, "least_unscreened_plasma_energy_over_polarisations_eV": 2.32, "polarisation_of_plasmon_and_onset": "across c", "lowest_plasmon_eV": 15.23, "interband_onset_eV": null, "reflectance_percent": {"450 nm": 52, "550 nm": 48, "633 nm": 53, "650 nm": 53}, "permittivity_at_633_nm": {"ε1": 1.4, "ε2": 20}, "interband_ε2": {"0.5 eV": 48, "0.75 eV": 40, "1 eV": 28, "1.25 eV": 22, "1.5 eV": 22, "2 eV": 19, "3 eV": 15, "5 eV": 8.2}, "colour_CIELAB": {"L*": 76, "a*": 2, "b*": -1, "C*": 3}, "sunlight_absorbed_by_an_opaque_piece_percent": 44, "daylight_through_a_10_nm_film_percent": 25, "width_of_hyperbolic_range_eV": 0.0, "absorption_of_a_small_sphere_in_water_um2_per_um3": {"400 to 700 nm": 14, "700 to 1350 nm": 5.7}, "mean_interband_ε2_from_800_to_2500_nm": 31}, "ground_state": {"method": "r²SCAN", "program": "dft", "energy_above_hull_meV_per_atom": 41, "magnetic_order": "none"}, "notes_on_the_results": {"notes": ["The free electrons' plasma energy is 4.08 eV (4.7 across c and 2.3 along c). The plasmon is given for light polarised across c, where the crystal conducts best. That polarisation's ε₁ first rises through zero at 1.55 eV, but with an ε₂ of 20 that is too damped to count as a plasmon. The lowest zero that is sharp, or has little loss, is the plasmon at 15.23 eV.", "Up to 8 eV, the mean ε₂ of the transitions between bands has a local peak of 48 at 0.5 eV. For light polarised across c, the ε₂ of the transitions between bands is already over 1 at 0.3 eV, the lowest energy that is looked at, so no onset is given. A clear window, in which it stays under 1 just above the plasmon, is looked for only where the plasmon lies under 5 eV.", "The absorption of a small sphere of it in water has no strong, clear peak between 0.5 and 5 eV, but rises to 57 μm² per μm³ by 5 eV. The sphere's plasmon needs ε₁ near −3.5 and a small ε₂.", "From 0.3 eV, the lowest energy that is looked at, to 1.55 eV, ε₁ is negative for one polarisation and positive for another, and that is the widest of several such stretches. But to count as hyperbolic it has to be larger in size than ε₂ in both, and no such range is 0.05 eV wide. Within that stretch it comes nearest at 0.79 eV, where ε is −18 + 46i across c and 14 + 38i along c."]}, "run_times": {"this_property": ["r²SCAN single point with independent-particle optics (10 atoms, 324 k-points, 162-point k-mesh for the optics, 153 bands, k·p interpolation between the k-points): 1.8 min on 4 vCPUs (AMD EPYC)."]}}